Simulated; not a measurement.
{"formula": "Cs4Sr3Br10", "space_group": "I4/mmm", "property": "refractive index and optical absorption", "method": {"name": "r²SCAN+rVV10 by independent particles, moved to HSE06's gap, without excitons, local fields, phonons or spin–orbit coupling", "program": "dft", "known_error": "In our tests on 54 crystals with direct gaps over 1.2 eV, it missed the refractive index measured below the gap by 3% on average, while Abbe numbers were about a quarter too high, and absorption near the edge was often only half the measured."}, "notes": ["The onsets rest on HSE06's gap, which is too narrow in such halides, and leave out excitons, which lower a real edge and so take back part of that error. In our tests on five, that gap lay from 1.5 eV under the measured edge of absorption to 0.3 above it.", "The remaining notes are on the crystal's structure and ground state.", "The gap of a halide in r²SCAN+rVV10 is typically 25 to 35% too narrow, by our tests."], "caution": "Some of these results are doubtful; see the notes after them.", "structure": {"cell": {"a": 5.893, "c": 41.356}, "sites": [["Cs", "4e", 0, 0, 0.3002], ["Cs", "4e", 0, 0, 0.4309], ["Sr", "2a", 0, 0, 0], ["Sr", "4e", 0, 0, 0.1439], ["Br", "4c", 0, 0.5, 0], ["Br", "4e", 0, 0, 0.0715], ["Br", "4e", 0, 0, 0.2153], ["Br", "8g", 0, 0.5, 0.1392]], "relaxed_in": "r²SCAN+rVV10", "starting_structure": "a calculated one from the Alexandria database"}, "values": {"refractive_index_at_long_wavelengths": 1.66, "electronic_permittivity": 2.77, "refractive_index_at_589_nm": 1.69, "birefringence_at_long_wavelengths": 0.005, "birefringence_at_589_nm": 0.005, "abbe_number": 36, "onset_of_direct_absorption_at_1_per_μm_eV": 5.62, "onset_above_band_gap_eV": 0.18, "onset_of_direct_absorption_at_10_per_μm_eV": 6.51, "direct_absorption_at_589_nm_per_μm": 0, "efficiency_of_an_ideal_solar_cell_0.5_μm_thick_by_direct_absorption_percent": 0.0}, "ground_state": {"method": "r²SCAN+rVV10", "program": "dft", "energy_above_hull_meV_per_atom": 42, "magnetic_order": "none"}, "notes_on_the_results": {"notes": ["Every transition is moved up by 0.59 eV, which makes the least direct gap 5.59 eV, as in HSE06. The band gap in HSE06 is 5.43 eV, and without phonons nothing is absorbed between the two.", "The transition across r²SCAN+rVV10's least direct gap, at Γ, is allowed: its Kane energy 2|p|²/m is 5.11 eV, as a mean over polarisations (4.7 across c and 6.0 along c). That is summed over the 3 transitions within about 0.03 eV of the lowest.", "The polarisations' onsets lie close together: their spread, from where one reaches 1 per μm to where all do, is 0.02 eV.", "Up to 13 eV, the mean ε₂, smoothed by 0.1 eV, has peaks of 4.7 at 7.5 eV, 3.5 at 8.9 eV and 3.8 at 9.7 eV.", "Spin–orbit coupling, which is left out, narrows the band gap by 0.08 eV, and may move the onsets by as much."]}, "run_times": {"this_property": ["HSE06 single point with band energies (17 atoms, 25 k-points, bands at 4 k-points): 15 s on 32 vCPUs (AMD EPYC).", "r²SCAN+rVV10 single point with independent-particle optics (17 atoms, 25 k-points, 202 bands, k·p interpolation between the k-points): 77 s on 4 vCPUs (AMD EPYC).", "r²SCAN+rVV10 single point with independent-particle optics (17 atoms, 25 k-points, 1 k-point for the optics, 77 empty bands): 1.7 min on 4 vCPUs (Intel Xeon).", "Together these used 20 vCPU-minutes."]}}